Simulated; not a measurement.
{"formula": "Ca3HgBr8", "space_group": "R-3m", "property": "orbital make-up of the electronic states", "method": {"name": "r²SCAN+rVV10, with Löwdin's projections of the states", "program": "our DFT code", "known_error": "In our tests on 61 crystals, our DFT code and VASP agreed within 0.05 eV on a centre and 1 point on a share nine times in ten, but another choice of orbitals often changes a share by 10 to 60% of itself, and typically moves a centre by 0.1 eV, or by 0.3 for an early metal's d and 0.7 for a metal's p."}, "notes": ["Our DFT code projects the states on free atoms' orbitals, made orthogonal by Löwdin's method, and our own script averages over energy, so counts and shares are approximate.", "A shell's centre is the mean energy of the middle 80% of its filled states, over all its element's atoms, and its marks are the means around their 10% and 90% points. Its count includes its share of the bonds, so a formally empty shell has one too.", "Energies are from the valence-band top, and states are counted down to −17 eV. A shell may have gaps between its marks, so its centre is a mean and needn't be a level. Weight in a distant band can pull a mark far out, and the centre too.", "The shares of the highest filled and the lowest empty state are means over any states that are degenerate with them. Those within 0.3 eV can differ, since a flatter band nearby can outweigh that state.", "The empty d shell of Ca is projected on for the shares, and not for the counts.", "The d shell of Ca is wide enough to take in part of the neighbours' states, so its weight in the filled states can be too high.", "These states are calculated without spin–orbit coupling, which would split Br 4p and Hg 5d.", "The remaining notes are on the crystal's structure and ground state.", "The gap of a halide in r²SCAN+rVV10 is typically 25 to 35% too narrow, by our tests."], "caution": "Some of these results are doubtful; see the notes after them.", "structure": {"cell": {"a": 8.34, "c": 18.828}, "sites": [["Ca", "9d", 0.5, 0, 0.5], ["Hg", "3b", 0, 0, 0.5], ["Br", "6c", 0, 0, 0.25], ["Br", "18h", 0.1637, 0.8363, 0.584]], "relaxed_in": "r²SCAN+rVV10", "starting_structure": "a calculated one from the Alexandria database"}, "values": {"filled_shells": {"Hg 5d": {"electrons_per_atom": 10.0, "centre_eV": -5.4, "lower_mark_eV": -5.6, "upper_mark_eV": -4.4}, "Br 4p": {"electrons_per_atom": 5.7, "centre_eV": -1.45, "lower_mark_eV": -2.6, "upper_mark_eV": -0.5}}, "shares_within_0.3_eV_of_the_valence_band_top_percent": {"Br 4p": 91, "Hg 5d": 8, "Ca 3d": 1, "the rest": 1}, "shares_within_0.3_eV_of_the_conduction_band_bottom_percent": {"Br 4p": 27, "Ca 3d": 9, "the rest": 64}, "shares_of_the_highest_filled_state_percent": {"Br 4p": 91, "Hg 5d": 9}, "shares_of_the_lowest_empty_state_percent": {"Br 4p": 24, "Ca 3d": 10, "the rest": 66}}, "ground_state": {"method": "r²SCAN+rVV10", "program": "our DFT code", "energy_above_hull_meV_per_atom": 17, "magnetic_order": "none"}, "notes_on_the_results": {"notes": ["The rest of the states lies in shells that aren't named, such as most elements' outer s, or in no orbital, as between the atoms. At the conduction-band bottom it is so large that the named shells are a poor description. Most metals' empty p shells aren't projected on, so their neighbours' counts and shares take in part of that weight.", "The remaining notes are on the crystal's structure and ground state.", "The crystal's relaxation began in space group C2/m with 12 atoms in the primitive cell, and ended within 0.03 Å of the higher symmetry of space group R-3m."]}, "run_times": {"this_property": ["Our DFT code, r²SCAN+rVV10 single point with density of states, 2 runs (12 atoms, 4×4×4 k-mesh, 9×9×9 k-mesh for the density of states): 46 to 75 s each on 16 vCPUs (Intel Xeon).", "Of these, the runs added for the analysis of the shells (methods run: r²SCAN+rVV10) used 12 vCPU-minutes.", "Of these, the runs added for the analysis of the band edges (methods run: r²SCAN+rVV10) used 20 vCPU-minutes.", "A calculation may also rest on runs that weren't added for it."]}}